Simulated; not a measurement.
{"property": "XPS core-level shifts at a defect", "host": "4H-SiC", "formula": "SiC", "space_group": "P6_3mc", "defect": "N on a site of C", "symbol": "N_C(+1)", "charge": 1, "series": ["Core-level shifts of the host's atoms around a guest on a site of C in 4H-SiC"], "method": "Every value is calculated by DFT, and not measured, in the plane-wave PAW program VASP 6.6.1. The cell has 160 sites, on a lattice from r²SCAN in our DFT code, with one mean-value k-point, a cutoff of 410 eV and the PAW files C, N and Si_GW. The start is the lowest state of this charge in an earlier search of many sites, shapes and spins, in r²SCAN and HSE06. Its relaxation is in the meta-GGA r²SCAN, as a closed shell. That state's bonds, charges and core levels are used to choose at most three atoms, within 5.5 Å of the defect. On that structure, r²SCAN, the screened hybrid HSE06 and the GGA PBEsol give each one's binding energy as the difference of two total energies (ΔSCF), without and with a whole core hole. Its electron leaves the cell, the valence electrons relax, and the atoms and the other core electrons are held. The hole has no spin, and there is no spin–orbit coupling. Such an energy holds a constant of the PAW file, so only its shift is given, from a reference in the same supercell. Our own code aligns each cell with the perfect one by its far atoms' core levels, and takes out the potential of a charged defect's images, as Kumagai and Oba's point charges (Phys. Rev. B 89, 195205) in the crystal's calculated static permittivity. Bader charges are from critic2, with the smooth valence density summed in the whole density's basins, so they can differ from all-electron ones. The warm-ups start from neutral atoms' density, which in a charged cell draws a harmless warning from VASP's mixer (BRMIX).", "definitions": "A positive shift is to a higher binding energy. It's that between two peaks of one sample, with one Fermi level, in the limit of few defects. A defect that moves the Fermi level also moves all the peaks together, which isn't counted. A charged defect's own potential is counted, with no screening by free carriers or by a nearby defect of the other sign. The initial-state part is from the Kohn–Sham core level in the ground state, and the screening part is the rest, which is negative where the electrons screen the hole better than at the reference. The final state is the one that an SCF with a closed shell reached, and there are no satellites, widths or intensities. Few atoms lie beside a dilute defect, so a shift doesn't show that its peak could be seen. A small v is a vacancy.", "lab_check": "This method missed its lab check, whose mark was a mean miss of 25%. On 36 shifts of a host's atom with one or two known bonds changed, r²SCAN's mean miss was 0.63 eV, or 56% of the measured shifts' mean size (59% in HSE06 and 52% in PBEsol). Of the 34 that were measured at 0.3 eV or more, it gave 33 the right sign and 1 almost no shift, but it gave the smaller shift of Si–H in silicon the wrong sign. All are lines of O, C, Si, Ge or As, so no metal's line was checked, and none was measured at a lone defect in a bulk crystal. They are of the same bond at a surface, at an interface or in a film, where its strain, screening and charge differ. Our shift was too large in 13 of the 14 where our defect was charged (mostly O–H), and too small in 15 of the 22 where it was neutral. On 6 shifts between two forms of a guest, mostly in heavily doped or implanted samples, r²SCAN's mean miss was 2.55 eV (89%), with every sign right. Most of that miss is from two shifts in SiO₂ between forms of opposite charge, which it made about 2.5 times too large.", "known_error": "In our tests in r²SCAN, a cell about twice as large moved 35 shifts at 16 charged defects by a mean 0.02 eV (1.5% of their mean size) and at most 0.08, and 12 shifts at 6 neutral ones by a mean 0.04 eV (6%) and at most 0.15, at a deep defect in silicon. A cutoff of 600 eV with harder PAW files for the light elements moved 20 shifts by a mean 0.01 eV (0.7%). Like atoms' core levels in the perfect cells differ by up to 0.04 eV, and mostly by under 0.01, so a shift of under 0.1 eV means little. Searching 61 defects again, with three times the random moves, found a lower state at 7 of their 183 stable charges (4%).", "notes": ["N's own line isn't given, as this defect is the reference for N's other forms in this crystal.", "In our tests on a few gas molecules, the frozen core of this PAW file for Si made Si 2p shifts about 10% larger than all-electron ΔSCF's in PySCF with bonds to F or Cl, and about 20% with bonds to O."], "lines": [{"line": "Si 2p", "atom": "Si2", "which": "the Si whose bonds the defect changes most, or one of several such, which is on or near a site of its own, 1.9 Å from the nearest part of the defect", "neighbours_in_r²SCAN": "3 C at 1.86 to 1.87 Å and 1 N at 1.91 Å", "Bader_charge_in_r²SCAN_e": 2.77, "against": "the line of Si on the same kind of site in the perfect crystal", "shift_eV": {"r²SCAN": 1.1, "HSE06": 1.12, "PBEsol": 1.04}, "shift_from_the_mean_line_of_all_its_sites_eV": {"r²SCAN": 1.08, "HSE06": 1.1, "PBEsol": 1.02}, "agreement_between_methods": "The three methods agree on the sign. They span 0.08 eV, or 7% of their mean size.", "parts_in_r²SCAN_eV": {"initial_state": 1.05, "screening": 0.05}, "alignment_and_images_included_in_r²SCAN_eV": 0.33, "reference_sites_in_r²SCAN": [{"is_this_atom's": true, "share": 0.5, "neighbours": "4 C at 1.88 to 1.89 Å", "Bader_charge_e": 2.74, "shift_from_the_mean_eV": -0.02}, {"share": 0.5, "neighbours": "4 C at 1.89 to 1.90 Å", "Bader_charge_e": 2.73, "shift_from_the_mean_eV": 0.02}]}, {"line": "C 1s", "atom": "C15", "which": "of the C at and around the defect, the one with the largest initial-state shift, which is on or near a site of its own, 3.1 Å from the nearest part of the defect", "neighbours_in_r²SCAN": "4 Si at 1.86 to 1.91 Å", "Bader_charge_in_r²SCAN_e": -2.73, "against": "the line of C on the same kind of site in the perfect crystal", "shift_eV": {"r²SCAN": 0.5, "HSE06": 0.51, "PBEsol": 0.49}, "shift_from_the_mean_line_of_all_its_sites_eV": {"r²SCAN": 0.53, "HSE06": 0.53, "PBEsol": 0.52}, "agreement_between_methods": "The three methods agree on the sign. They span 0.02 eV, or 4% of their mean size.", "parts_in_r²SCAN_eV": {"initial_state": 0.5, "screening": 0.0}, "alignment_and_images_included_in_r²SCAN_eV": 0.32, "reference_sites_in_r²SCAN": [{"share": 0.5, "neighbours": "4 Si at 1.88 to 1.90 Å", "Bader_charge_e": -2.73, "shift_from_the_mean_eV": -0.03}, {"is_this_atom's": true, "share": 0.5, "neighbours": "4 Si at 1.89 Å", "Bader_charge_e": -2.73, "shift_from_the_mean_eV": 0.03}]}], "structure_in_r²SCAN": {"shape": "One N lies on a 4-fold site of C, with 4 Si at 1.91 to 1.92 Å. The site of C that holds N is of kind 1 of 2, which has 4 Si at 1.88 to 1.90 Å in the perfect crystal.", "largest_force_eV_per_Å": 0.02, "triplet_above_the_closed_shell_at_this_structure_and_k_point_eV": 3.01, "nearest_and_most_shifted_atoms": {"columns": "atom, x, y and z (Å from the defect's middle), Bader charge (e), and initial-state shift (eV; C 1s and Si 2p) from its own site in the perfect crystal, or for one of the defect's own atoms from its reference", "rows": ["N1 0.000 0.000 0.000 -2.29 –", "Si2 -1.559 0.901 0.632 +2.77 +1.05", "Si3 0.001 -1.801 0.632 +2.77 +1.05", "Si4 1.560 0.901 0.632 +2.77 +1.04", "Si5 0.000 0.000 -1.918 +2.76 +1.03", "C6 -1.525 0.881 2.499 -2.73 +0.49", "C7 3.058 -0.006 0.000 -2.73 +0.49", "C8 1.527 0.880 2.499 -2.73 +0.49", "C9 1.524 2.652 0.000 -2.73 +0.49", "C10 0.001 -1.763 2.499 -2.73 +0.49", "C11 -1.534 -2.646 0.000 -2.73 +0.49", "C12 -3.059 -0.005 0.001 -2.73 +0.49", "C13 1.535 -2.648 0.000 -2.73 +0.50", "C14 -1.526 2.654 0.000 -2.73 +0.50", "C15 -1.531 0.885 -2.501 -2.73 +0.50", "C16 0.001 -1.770 -2.502 -2.73 +0.50"]}, "primitive_cell_Å": ["3.0779 0.0000 0.0000", "-1.5390 2.6655 0.0000", "0.0000 0.0000 10.0772"], "supercell_matrix": [[0, 4, 0], [2, -1, -1], [-5, -2, 0]], "nearest_image_Å": 12.3}, "run_times": ["r²SCAN relaxation in VASP, with core levels and a triplet's single point (160 atoms): 338 s on 16 vCPUs (AMD EPYC).", "r²SCAN relaxation of the perfect cell in VASP, with core levels and Bader charges (160 atoms): 369 s on 16 vCPUs (AMD EPYC).", "r²SCAN single point in VASP, and its Bader charges in critic2, 2 runs (160 atoms): 228 to 254 s each on 16 vCPUs (AMD EPYC).", "r²SCAN single points without a core hole and with each, in VASP, from a semilocal warm-up, 3 runs (160 atoms): 379 to 1,268 s each on 16 vCPUs (AMD EPYC).", "HSE06 single point without a core hole, in VASP, from a semilocal warm-up, 2 runs (160 atoms): 651 to 729 s each on 16 vCPUs (AMD EPYC).", "HSE06 single point with a core hole, in VASP, from a semilocal warm-up, 6 runs (160 atoms): 397 to 773 s each on 16 vCPUs (AMD EPYC).", "PBEsol single points without a core hole and with each, in VASP, from a semilocal warm-up, 3 runs (160 atoms): 191 to 292 s each on 16 vCPUs (AMD EPYC).", "PBEsol single point without a core hole, in VASP, from a semilocal warm-up (160 atoms): 72 s on 16 vCPUs (AMD EPYC)."]}